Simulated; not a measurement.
{"formula": "TlAuPaTe3", "space_group": "P2_1/m", "property": "magnetic ordering temperature, exchange couplings and magnons", "method": {"name": "r²SCAN+rVV10 fit to collinear orders' energies, with a classical Monte Carlo", "program": "The DFT code and UppASD 6.0.2", "known_error": "Our tests had too few crystals with such spins to give its error."}, "notes": ["These values belong to the calculated collinear order, which may well not be the real one, and another order would have others.", "The couplings are from the energies of collinear orders, with the relaxed crystal held. 13 runs were made, in cells of up to 24 atoms. The k-meshes have 24 to 48 points.", "The Curie–Weiss temperature is much rougher than an ordering temperature, and can have the wrong sign where couplings compete.", "With the same couplings, quantum spins S would have mean-field and Curie–Weiss temperatures (S + 1)/S times as large as these classical ones.", "The remaining notes are on the crystal's structure and ground state.", "Few compounds of Pa have been made, so a missing competing phase is likelier than usual.", "A partly filled 5f shell has several states in r²SCAN, and a calculation can end in one that is up to 0.1 eV per atom above the lowest, with another gap and another ranking of the magnetic orders.", "With moments on an open 5f shell, the gap in r²SCAN+rVV10 was typically one to two thirds of HSE06's in our tests, both without spin–orbit coupling, which may narrow them.", "With spin–orbit coupling a gap in r²SCAN+rVV10 is usually too narrow, so it needn't be nearer the real one than the gap without.", "r²SCAN+rVV10 can choose the wrong magnetic order, or give one to a crystal that really has none."], "caution": "Some of these results are doubtful; see the notes after them.", "values": {"neel_temperature_K": null}, "structure": {"cell": {"a": 9.334, "b": 4.4, "c": 10.059, "beta": 107.59}, "sites": [["Tl", "2e", 0.2019, 0.25, 0.2495], ["Au", "2e", 0.092, 0.25, 0.5946], ["Pa", "2e", 0.6876, 0.25, 0.1697], ["Te", "2e", 0.0978, 0.25, 0.8721], ["Te", "2e", 0.5538, 0.25, 0.8416], ["Te", "2e", 0.7595, 0.25, 0.4824]], "relaxed_in": "r²SCAN+rVV10", "starting_structure": "a calculated one from the Alexandria database"}, "ground_state": {"method": "r²SCAN+rVV10", "program": "dft", "energy_above_hull_meV_per_atom": 27, "magnetic_order": "antiferromagnetic"}, "notes_on_the_results": {"notes": ["Because of the f moments of Pa, none of the figures below is given as a value.", "They are fitted to E = −Σ J e·e over pairs of unit vectors, so a positive J favours parallel spins. There are 5 couplings, out to 8.7 Å, which take in those of longer bonds. Of the couplings, 1 is too small to tell from none, and taken as none. The fit has no separate term for one bond within that reach, at 7.76 Å, so its coupling is either missing or taken in by others. The model lacks a coupling between spins two steps apart along a row of neighbours, at 8.8 Å, which no order in a merely doubled cell can show. The fit misses the energies by 0.18 meV per spin, where those energies span 40 meV per spin. The spins are Pa 1.0 μB, by the orders' net moments. Spin–orbit coupling is left out, and the functional describes the f moments of Pa badly, so what follows may be far from the truth.", "The chief couplings in meV, each with the first atom's number of such neighbours and how their spins lie: Pa–Pa −16.8 (2 at 4.40 Å, opposed), +5.8 (2 at 4.64 Å, half opposed), +0.20 (2 at 7.72 Å, half opposed), +0.20 (2 at 7.91 Å, half opposed).", "All of one atom's couplings add up to: Pa +33.5 meV. In such a sum each counts as positive where it favours this order. In the model, parallel spins lie 27 meV per spin above this order, with the structure held.", "Cooled in UppASD, the model ends in a spiral or canted state, 0.28 meV per spin below this order. That gain is 1.7% of the cooled state's energy. In that state the Pa–Pa pairs at 4.64 Å that are opposed in this order have a mean cosine of +0.09, and the Pa–Pa pairs at 4.64 Å that are parallel in this order have a mean cosine of +0.09. The gain is under twice what the fit misses its own energies by, so it doesn't show which state is really lower.", "In a classical Monte Carlo (UppASD) the cooled state orders at 9.0 K, against 132 K in mean field. That state isn't the collinear order that was calculated. Its couplings of over a twentieth of the strongest join the spins only into chains. The Monte Carlo's figure then rests on what little holds the order together, and on the shape of the sample that was simulated, so it isn't given as a value. Whether and where the real crystal orders would also depend on quantum fluctuations and on the anisotropy, which is left out. The Curie–Weiss temperature is −82 K for these classical spins.", "The remaining notes are on the crystal's structure and ground state.", "The ground state's moments on protactinium are the spins alone, without the orbital moments that spin–orbit coupling brings. The real moments on protactinium, and their order, may be quite different, or they may vanish.", "Against the structure on which the magnetic orders were first compared, the lowest one's relaxation strains the crystal by up to 2.2% and shifts atoms by up to 0.07 Å."]}, "run_times": {"this_property": ["r²SCAN+rVV10 single point, 13 runs (spin-polarised): from 13 s (12 atoms, 48 k-points) to 77 s (24 atoms, 30 k-points) on 16 vCPUs, summing to 8.1 min.", "UppASD, classical Heisenberg Monte Carlo temperature scan with the model's ground state (4 spins and 16 couplings per cell, supercells of some thousands of spins): 23 s on 16 vCPUs (AMD EPYC).", "Together these used 2.2 vCPU-hours."]}}